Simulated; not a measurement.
{"formula": "ZrRhIrGa", "space_group": "I-4m2", "property": "Mössbauer parameters", "of": {"nucleus": "193Ir"}, "method": {"name": "r²SCAN", "program": "dft", "known_error": "These runs use's own PAW data, which differ from the ground state's."}, "notes": ["Spin–orbit coupling is left out, which can move the gradients at and beside Ir. In our tests it moved some heavy elements' by next to nothing, and Bi's in Bi₂Se₃ by over half."], "structure": {"cell": {"a": 4.218, "c": 7.045}, "sites": [["Zr", "2a", 0, 0, 0], ["Rh", "2c", 0, 0.5, 0.25], ["Ir", "2d", 0, 0.5, 0.75], ["Ga", "2b", 0, 0, 0.5]], "relaxed_in": "r²SCAN", "starting_structure": "a calculated one from the Open Quantum Materials Database"}, "values": {"sites": {"Ir": {"isomer_shift_mm_per_s": 0.23, "quadrupole_splitting_mm_per_s": 1.42, "Vzz_1e21_V_per_m2": 9.19, "asymmetry": 0, "Vzz_axis": "along c"}}}, "ground_state": {"method": "r²SCAN", "program": "dft", "energy_above_hull_meV_per_atom": 0, "magnetic_order": "none"}, "notes_on_the_results": {"notes": ["The parameters are for atoms at rest. Velocities are for the γ ray of 73 keV. The splitting has the sign of eQVzz, for the ground level's tabulated quadrupole moment Q of +751 mb (Stone, IAEA, INDC(NDS)-0833, 2021).", "By Löwdin's projections in the DFT code, Ir's d orbitals hold 8.05 electrons, and dxy + dx²−y² − (dxz + dyz)/2 − dz² is −0.05, with z along the axis of Vzz. These counts move charge from anions to cations, so they compare only between sites with like neighbours, and to about 0.03 electron. A positive imbalance makes Vzz more positive, but uneven p orbitals, which aren't counted, often outweigh it.", "The isomer shift is against Ir metal, from the density at the nucleus by a straight line that is fitted to the measured shifts of 7 sites. So few sites make the known error itself unsure, and five of them are complex ions, which we calculated in salts of our own choice."]}, "run_times": {"this_property": ["r²SCAN single point with electric field gradients (4 atoms, 16,384 k-points): 3.4 min on 4 vCPUs (Intel Xeon).", "r²SCAN single point with electric field gradients on a coarser k-mesh as a check (4 atoms, 19×19×19 k-mesh): 2.2 min on 4 vCPUs (Intel Xeon).", "r²SCAN single point (4 atoms, 3,456 k-points): 34 s on 4 vCPUs (AMD EPYC).", "Together these used 25 vCPU-minutes."]}}